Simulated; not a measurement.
{"material": "amorphous SiO₂/largely crystalline HfO₂ with an oxide layer of 50% Mg and 50% Zr", "family": "dipole layers between amorphous silica and largely crystalline hafnia", "design": {"dopant": "Zr", "codopant": "Mg", "share": 50}, "added_cations_1e14_per_cm2": {"Mg": 3.63, "Zr": 3.63}, "method": "Learned potentials made this structure. NEP89 quenched the two films, and PET-MAD relaxed them, and then, with every mass set to 25 u, melted the middle of the stack at 5000 K, held it at 3200 K for 4.5 ps, cooled it to 1400 K in 9 ps and then to 100 K, and relaxed it. r²SCAN at 500 eV (PAW, Γ point, dipole correction) then relaxed it for up to 12 steps, towards 0.12 eV/Å. Atoms tagged 0 stayed where the potentials put them, and those tagged 2 moved as one body. The undoped stacks' and crystalline oxides' values were calculated beforehand in the DFT code, with the same PAW files. A threshold shift is the vacuum step of a blank, which is the same stack with a layer of HfO₂, less this stack's.", "check_against_measurements": "This method missed its check: for six elements, differences between mean shifts were 0.32 V off, where 0.25 was allowed and predicting no change gives 0.44. That supports a large change's direction, and not its size. The other quantities are unchecked. No measured shift was compared for Zr.", "limits": "There is no silicon channel, gate metal or fixed charge, and the layer was put at the interface by hand. The potentials have no explicit long-range electrostatics. PET-MAD's energies favour large dipoles more than r²SCAN's do, so it probably exaggerates differences between layers. The slab's free faces can set its gap. The melt's height is fixed by an assumed volume for each oxide, which the added thickness mostly repeats.", "note": "This is one small glass. Its step scatters from glass to glass by 0.6 to 1.2 V, depending on the layer, so only the mean of many is a prediction. A state's shares are as the DFT code divides it among the atoms, and another division would give other shares.", "zero_of_the_shifts": "The blank only adds HfO₂ to HfO₂, which should shift nothing, yet its vacuum step lies 0.26 ± 0.05 V from that of the stack with no layer, for an unknown cause. So the zero of these shifts is unsure by about that much, and those from the blank were mostly more negative than the measured ones. This layer's mean shift is negative from the blank and positive from the stack with no layer, so the calculation doesn't show which way it moves a threshold.", "threshold_shift_of_all_cells_V": {"mean": -0.186, "standard_error": 0.068, "cells": 127, "mean_from_the_stack_with_no_layer": 0.075}, "r2SCAN": {"vacuum_step_hafnia_less_silica_eV": -1.673, "slab_gap_eV": 3.863, "highest_filled_state_shares": {"O": 0.95, "Si": 0.04, "Hf": 0.0, "Zr": 0.0, "Mg": 0.01}, "lowest_empty_state_shares": {"O": 0.41, "Si": 0.0, "Hf": 0.56, "Zr": 0.02, "Mg": 0.01}, "threshold_shift_V": 0.503, "largest_force_left_eV_per_angstrom": 0.107, "dopants": {"Mg": {"effective_coordination_number": 4.19, "oxygen_bond_angstrom": 2.005, "share_of_its_oxygens_on_Si": 0.53, "share_of_its_oxygens_on_Hf": 0.65}, "Zr": {"effective_coordination_number": 4.92, "oxygen_bond_angstrom": 2.074, "share_of_its_oxygens_on_Si": 0.28, "share_of_its_oxygens_on_Hf": 0.72}}, "Si_O_Si_bridges": 41, "oxygens_on_one_Si": 14, "O_O_bonds": 0}, "structure_from_the_learned_potentials": {"cell_angstrom": [10.5, 10.5, 28.0], "elements": "O O O O O Si Si O O O O O O O Si O O Si O O O Si Si Si Si O O Si O O O Si O Si O O O O O O O Si O O O Si O Si O O Si Si O O Si O Si O O Si Si O O O Si O Si O O Si O Si Hf Hf Hf Hf Hf O O O O Hf O O Hf O Hf Hf Hf O O O O Hf O Hf O O O O O O O O O O O O O O O Hf Hf O Hf O Hf O O O Hf O Hf O O O O Hf O Hf O Hf Hf Hf O O O O O O O O O Hf O Zr O Zr O O Mg Mg O O Zr O O O O O Zr Mg O Mg", "tags": "11101111001111100001111010001011000001101101100001000001001011000110000121212121212221212211122211122221221121121221221211112211111121221221221111111111111111111111", "positions_angstrom": [[0.961, 0.154, 18.133], [2.251, 7.519, 10.229], [1.944, 4.762, 9.961], [6.349, 4.383, 5.592], [6.947, 9.08, 8.982], [0.012, 8.674, 15.386], [2.796, 6.032, 10.564], [1.166, 7.488, 15.189], [3.03, 7.819, 5.944], [0.044, 4.913, 8.322], [0.135, 0.454, 9.497], [7.579, 3.458, 12.471], [8.22, 0.565, 10.366], [4.203, 5.646, 9.901], [8.226, 7.289, 14.279], [4.617, 9.996, 6.113], [5.6, 1.878, 5.598], [1.66, 4.864, 8.379], [2.139, 3.711, 7.346], [2.679, 5.702, 12.171], [7.407, 8.895, 11.658], [6.292, 3.595, 11.449], [2.473, 8.853, 9.282], [7.954, 4.515, 5.856], [5.519, 6.381, 10.55], [3.749, 8.804, 8.293], [10.024, 2.492, 7.278], [2.183, 3.877, 5.726], [6.342, 2.954, 9.948], [4.959, 3.397, 7.672], [6.766, 7.93, 14.196], [7.664, 4.563, 13.677], [3.728, 3.622, 5.296], [8.817, 10.15, 5.992], [9.662, 0.844, 5.261], [1.021, 2.878, 5.13], [1.15, 9.013, 8.291], [6.238, 5.206, 11.393], [6.477, 6.58, 9.26], [2.187, 6.271, 7.784], [4.882, 7.516, 11.469], [3.619, 0.789, 11.0], [5.723, 0.973, 8.071], [9.346, 8.687, 9.832], [2.781, 10.075, 10.315], [6.803, 7.678, 8.143], [1.872, 5.429, 5.317], [10.202, 9.527, 8.775], [5.679, 7.827, 6.974], [4.759, 0.257, 12.047], [5.149, 3.364, 6.044], [10.038, 2.383, 5.65], [9.385, 9.998, 7.494], [8.171, 4.303, 7.472], [5.798, 0.552, 6.489], [4.022, 1.847, 9.822], [9.48, 3.697, 8.22], [8.848, 3.365, 5.11], [8.543, 5.943, 13.36], [4.233, 8.568, 6.779], [7.911, 9.432, 10.285], [9.429, 2.876, 9.701], [7.244, 10.468, 6.109], [8.555, 5.945, 5.34], [9.135, 7.288, 6.059], [2.631, 1.612, 12.085], [5.28, 2.314, 8.876], [8.223, 7.359, 7.418], [0.26, 7.228, 6.237], [1.817, 6.752, 6.272], [8.934, 8.699, 5.258], [9.656, 1.361, 10.426], [0.899, 1.417, 22.454], [4.884, 5.146, 18.804], [3.493, 3.167, 21.369], [0.373, 8.635, 18.64], [8.741, 6.667, 21.346], [5.852, 2.758, 15.391], [2.377, 4.915, 21.073], [3.619, 6.693, 19.195], [7.622, 4.918, 21.061], [1.276, 0.367, 13.165], [4.864, 3.171, 22.842], [7.306, 10.161, 22.879], [6.158, 1.415, 22.465], [9.055, 10.159, 19.152], [3.494, 6.668, 21.366], [7.47, 3.084, 16.65], [8.739, 10.166, 21.345], [2.05, 3.164, 22.89], [4.037, 3.209, 19.217], [8.841, 4.695, 17.336], [6.314, 4.746, 17.302], [6.158, 4.916, 22.462], [10.108, 3.166, 22.821], [0.903, 4.914, 22.456], [3.641, 4.844, 17.185], [6.123, 10.05, 19.097], [8.936, 6.642, 19.114], [4.903, 1.423, 20.883], [4.904, 8.417, 20.882], [7.307, 6.667, 22.876], [2.049, 6.667, 22.882], [6.145, 6.794, 18.933], [7.623, 8.416, 21.058], [10.15, 1.42, 20.864], [6.41, 1.69, 17.789], [8.931, 3.183, 19.31], [10.151, 8.421, 20.866], [3.184, 6.035, 14.927], [2.12, 8.572, 17.43], [6.16, 8.414, 22.46], [7.645, 6.486, 17.623], [7.306, 3.168, 22.878], [0.902, 8.418, 22.453], [3.575, 10.081, 19.313], [3.492, 10.17, 21.365], [4.862, 10.17, 22.837], [6.976, 8.557, 17.036], [2.048, 10.167, 22.886], [2.45, 10.478, 16.609], [0.968, 6.687, 18.593], [4.665, 1.218, 18.712], [4.476, 7.395, 16.795], [10.109, 6.668, 22.82], [4.863, 6.668, 22.842], [0.917, 3.149, 18.747], [4.79, 8.459, 18.634], [9.399, 8.434, 14.225], [2.391, 6.577, 16.848], [0.981, 4.958, 16.768], [10.325, 4.913, 18.703], [8.74, 3.168, 21.346], [10.132, 1.61, 18.77], [2.375, 1.419, 21.071], [10.151, 4.915, 20.868], [8.834, 1.519, 17.124], [2.378, 8.42, 21.072], [4.901, 4.921, 20.883], [4.145, 8.475, 14.002], [10.107, 10.172, 22.819], [7.622, 1.416, 21.067], [9.883, 8.625, 16.908], [5.442, 8.776, 15.504], [6.234, 5.126, 14.225], [4.672, 4.549, 15.307], [10.359, 1.233, 11.947], [7.558, 10.379, 17.809], [2.901, 0.651, 14.626], [5.829, 0.058, 14.651], [2.462, 3.401, 17.69], [5.71, 8.95, 12.474], [1.6, 9.031, 12.793], [0.692, 10.157, 15.184], [4.68, 1.497, 13.911], [8.491, 6.613, 15.753], [5.018, 2.989, 12.259], [4.473, 9.955, 16.986], [3.179, 1.668, 17.321], [8.469, 3.809, 14.912], [2.648, 7.39, 13.48], [3.146, 3.661, 12.371], [3.51, 3.335, 14.3], [9.831, 5.093, 15.661]]}, "structure_after_r2SCAN": {"cell_angstrom": [10.5, 10.5, 28.0], "elements": "O O O O O Si Si O O O O O O O Si O O Si O O O Si Si Si Si O O Si O O O Si O Si O O O O O O O Si O O O Si O Si O O Si Si O O Si O Si O O Si Si O O O Si O Si O O Si O Si Hf Hf Hf Hf Hf O O O O Hf O O Hf O Hf Hf Hf O O O O Hf O Hf O O O O O O O O O O O O O O O Hf Hf O Hf O Hf O O O Hf O Hf O O O O Hf O Hf O Hf Hf Hf O O O O O O O O O Hf O Zr O Zr O O Mg Mg O O Zr O O O O O Zr Mg O Mg", "tags": "11101111001111100001111010001011000001101101100001000001001011000110000121212121212221212211122211122221221121121221221211112211111121221221221111111111111111111111", "positions_angstrom": [[0.337, 0.482, 17.848], [2.155, 7.584, 10.226], [1.958, 4.762, 9.97], [6.349, 4.383, 5.592], [6.903, 9.061, 8.984], [-0.509, 8.973, 15.071], [2.797, 6.123, 10.465], [0.589, 7.736, 14.91], [3.03, 7.819, 5.944], [0.044, 4.913, 8.322], [0.067, 0.467, 9.529], [7.266, 3.602, 12.43], [8.122, 0.546, 10.288], [4.121, 5.76, 9.637], [7.736, 7.662, 13.885], [4.617, 9.996, 6.113], [5.6, 1.878, 5.598], [1.66, 4.864, 8.379], [2.139, 3.711, 7.346], [2.666, 5.839, 12.058], [7.321, 8.882, 11.626], [6.039, 3.66, 11.363], [2.467, 8.888, 9.259], [7.954, 4.515, 5.856], [5.435, 6.439, 10.339], [3.749, 8.804, 8.293], [10.024, 2.492, 7.278], [2.183, 3.877, 5.726], [6.246, 2.93, 9.935], [4.959, 3.397, 7.672], [6.25, 8.269, 13.898], [7.212, 4.882, 13.465], [3.728, 3.622, 5.296], [8.817, 10.15, 5.992], [9.662, 0.844, 5.261], [1.021, 2.878, 5.13], [1.15, 9.013, 8.291], [5.983, 5.268, 11.284], [6.536, 6.5, 9.174], [2.187, 6.271, 7.784], [4.808, 7.676, 11.088], [3.474, 0.898, 10.904], [5.723, 0.973, 8.071], [9.326, 8.691, 9.828], [2.734, 10.109, 10.27], [6.803, 7.678, 8.143], [1.872, 5.429, 5.317], [10.202, 9.527, 8.775], [5.679, 7.827, 6.974], [4.611, 0.438, 11.976], [5.149, 3.364, 6.044], [10.038, 2.383, 5.65], [9.385, 9.998, 7.494], [8.171, 4.303, 7.472], [5.798, 0.552, 6.489], [3.889, 1.888, 9.681], [9.48, 3.697, 8.22], [8.848, 3.365, 5.11], [8.071, 6.255, 13.052], [4.233, 8.568, 6.779], [7.883, 9.413, 10.263], [9.32, 2.902, 9.66], [7.244, 10.468, 6.109], [8.555, 5.945, 5.34], [9.135, 7.288, 6.059], [2.394, 1.719, 11.86], [5.22, 2.301, 8.841], [8.223, 7.359, 7.418], [0.26, 7.228, 6.237], [1.817, 6.752, 6.272], [8.934, 8.699, 5.258], [9.514, 1.401, 10.356], [0.225, 1.802, 22.057], [4.302, 5.523, 18.431], [2.819, 3.552, 20.972], [-0.275, 8.976, 18.309], [8.068, 7.052, 20.949], [5.396, 3.122, 15.135], [1.703, 5.301, 20.676], [2.986, 7.042, 18.794], [6.948, 5.303, 20.664], [0.988, 0.549, 12.986], [4.19, 3.556, 22.445], [6.632, 10.547, 22.482], [5.484, 1.801, 22.068], [8.366, 10.554, 18.758], [2.82, 7.054, 20.969], [6.996, 3.494, 16.441], [8.066, 10.552, 20.948], [1.376, 3.55, 22.493], [3.398, 3.591, 18.864], [8.303, 5.164, 17.027], [5.765, 5.146, 16.985], [5.485, 5.302, 22.065], [9.434, 3.552, 22.424], [0.229, 5.3, 22.059], [3.092, 5.156, 16.84], [5.508, 10.438, 18.713], [8.341, 7.092, 18.761], [4.229, 1.808, 20.487], [4.23, 8.802, 20.485], [6.633, 7.052, 22.48], [1.375, 7.053, 22.486], [5.543, 7.178, 18.602], [6.949, 8.802, 20.661], [9.477, 1.806, 20.467], [5.832, 2.106, 17.492], [8.211, 3.512, 18.871], [9.477, 8.806, 20.469], [2.618, 6.316, 14.663], [1.527, 8.888, 17.151], [5.486, 8.8, 22.064], [7.052, 6.906, 17.271], [6.633, 3.553, 22.482], [0.228, 8.803, 22.056], [2.936, 10.49, 18.914], [2.818, 10.555, 20.968], [4.189, 10.555, 22.44], [6.36, 8.877, 16.714], [1.374, 10.553, 22.489], [1.906, 10.78, 16.386], [0.36, 7.028, 18.266], [4.072, 1.622, 18.363], [3.91, 7.708, 16.455], [9.436, 7.053, 22.423], [4.189, 7.054, 22.445], [0.277, 3.491, 18.4], [4.203, 8.829, 18.281], [8.916, 8.796, 13.874], [1.841, 6.909, 16.576], [0.459, 5.268, 16.471], [9.755, 5.289, 18.366], [8.066, 3.553, 20.949], [9.498, 1.945, 18.386], [1.701, 1.805, 20.674], [9.477, 5.301, 20.471], [8.266, 1.857, 16.715], [1.704, 8.806, 20.676], [4.227, 5.307, 20.486], [3.679, 8.698, 13.602], [9.433, 10.558, 22.422], [6.948, 1.802, 20.67], [9.301, 8.975, 16.558], [4.878, 9.07, 15.177], [5.761, 5.442, 13.959], [4.156, 4.866, 14.992], [10.09, 1.471, 11.892], [6.895, 10.775, 17.356], [2.55, 0.844, 14.416], [5.499, 0.42, 14.715], [1.826, 3.759, 17.304], [5.474, 9.092, 12.17], [1.119, 9.219, 12.534], [0.254, 10.425, 14.914], [4.346, 1.774, 13.808], [7.943, 7.019, 15.397], [4.697, 3.129, 12.094], [3.874, 10.234, 16.659], [2.593, 2.035, 16.975], [8.013, 4.209, 14.736], [2.17, 7.593, 13.182], [2.788, 3.757, 12.065], [3.056, 3.557, 14.034], [9.336, 5.561, 15.362]]}, "run_times": ["melt and quench of 2 cells with the learned potential PET-MAD, 64 runs (164 atoms): 2,145 to 4,724 s each on 4 vCPUs (AMD EPYC, Intel Xeon).", "r²SCAN relaxation, 127 runs (164 atoms): 98 to 1,416 s each on 16 vCPUs (AMD EPYC, Intel Xeon).", "HSE06 single point, 4 runs (164 atoms): 370 to 740 s each on 16 vCPUs (AMD EPYC, Intel Xeon)."]}